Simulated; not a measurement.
{"formula": "NiSe3O9", "space_group": "Cc", "property": "band gap and magnetic moments under pressure", "method": {"name": "r²SCAN+U (U = 2.4 eV on Ni), from cells of slightly less and more volume with the shape and atoms relaxed, at 0 K", "program": "dft", "known_error": "In our tests of r²SCAN on nine mostly stiff crystals without moments, the gap's dE/d ln V was on average 1.0 eV from the measured one and its dE/dP 7 meV per GPa, though a soft crystal's error per GPa can be many times that, and those tests say nothing of a magnet's slopes."}, "notes": ["The remaining notes are on the crystal's structure and ground state.", "In our tests on oxides of divalent Mn or Ni, the gap in r²SCAN with a U was mostly too narrow, by up to 1.8 eV.", "r²SCAN+U can choose the wrong magnetic order, or give one to a crystal that really has none."], "caution": "Some of these results are doubtful; see the notes after them.", "structure": {"cell": {"a": 13.827, "b": 6.294, "c": 9.905, "beta": 120.07}, "sites": [["Ni", "4a", 0, 0.2352, 0], ["Se", "4a", 0.1048, 0.1113, 0.7701], ["Se", "4a", 0.2433, 0.4973, 0.739], ["Se", "4a", 0.3961, 0.0584, 0.714], ["O", "4a", 0.0001, 0.1624, 0.7991], ["O", "4a", 0.06, 0.0614, 0.5872], ["O", "4a", 0.1547, 0.3847, 0.7978], ["O", "4a", 0.1686, 0.3254, 0.1095], ["O", "4a", 0.207, 0.0265, 0.3956], ["O", "4a", 0.2764, 0.3047, 0.6559], ["O", "4a", 0.3433, 0.407, 0.3995], ["O", "4a", 0.4487, 0.0338, 0.903], ["O", "4a", 0.4868, 0.1996, 0.6913]], "relaxed_in": "r²SCAN+U (U = 2.4 eV on Ni)", "starting_structure": "a calculated one from the Alexandria database"}, "values": {"gap_slope_with_pressure_meV_per_GPa": -13.3, "gap_slope_with_log_volume_eV": 0.48, "least_direct_gap_slope_with_log_volume_eV": null, "log_moment_slope_with_log_volume": -0.03, "hydrostatic_bulk_modulus_GPa": 36.3}, "ground_state": {"method": "r²SCAN+U", "program": "dft", "energy_above_hull_meV_per_atom": 59, "band_gap_eV": 3.07, "magnetic_order": "antiferromagnetic"}, "notes_on_the_results": {"notes": ["With 2% less and more volume (steps of 0.02 in ln V), and the shape and atoms relaxed, in the same magnetic order, the pressure changes by +0.75 and −0.70 GPa, which is a bulk modulus of 36.3 GPa. Each 1% of volume changes a by 0.27%, b by 0.20% and c by 0.54%, and the angles too.", "The r²SCAN+U gap changes by −11 meV when squeezed and by +9 meV when stretched, so dE/d ln V is 0.48 eV and dE/dP is −13.3 meV per GPa.", "The least direct gap changes by +3 meV when squeezed and by −13 meV when stretched. Those make no single slope. The squeezed side alone gives a dE/d ln V of −0.17 eV and the stretched side −0.64, and neither counts as a result.", "The integral of the spin density's size, which is 0.16 μB per atom, changes by +0.05% when squeezed and by −0.05% when stretched, so d ln m/d ln V is −0.03.", "A slope of under 1 eV in the volume is within the method's error, so even its sign is unsure."]}, "run_times": {"this_property": ["r²SCAN+U relaxation in a fixed cell, 7 runs (26 atoms, 120 k-points, spin-polarised): from 3.0 min (4 steps) to 6.5 min (8 steps) on 16 vCPUs, summing to 35 min.", "r²SCAN+U single point with band energies, 3 runs (26 atoms, 120 k-points, bands at 80 k-points, spin-polarised): 92 s to 2.1 min each on 16 vCPUs (AMD EPYC), summing to 5.3 min.", "Together these used 11 vCPU-hours."]}}